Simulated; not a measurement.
{"formula": "Ca3ZrSi2O9", "space_group": "P2_1/c", "property": "relaxed structure and ground state", "method": {"name": "r²SCANh", "program": "dft", "in_general": "The crystal is relaxed with density functional theory in a plane-wave PAW code, using r²SCANh, a hybrid of r²SCAN with a tenth of exact exchange, with spin. DFT starts from a learned potential's guess (PET-MAD or PET-OMat) where that lies near the starting structure, and from the starting structure too where the guess goes far. A few collinear magnetic orders are tried wherever a moment survives, and the relaxation keeps the starting symmetry unless such an order lowers it. All this is at 0 K, for perfectly ordered crystals, without zero-point energy, spin–orbit coupling, a Hubbard U or long-range dispersion forces. Here r²SCAN relaxes each crystal first and searches its magnetic orders. r²SCANh then relaxes it again on a coarser k-mesh, and its energy is corrected to the usual mesh by the change that r²SCAN shows between the two. That leaves an error of about 2 meV per atom in an insulator, and up to 20 in a metal. Where both functionals give a crystal no moments and a gap of over 0.15 eV, and r²SCAN shows that the coarser mesh displaces its structure, that is corrected in the same way."}, "values": {"volume_Å3_per_atom": 12.98, "density_g_per_cm3": 3.51, "formation_energy_eV_per_atom": -3.424, "band_gap_eV": 6.14, "least_direct_gap_eV": 6.25, "magnetic_order": "none"}, "structure": {"cell": {"a": 7.362, "b": 10.162, "c": 10.412, "beta": 91.1}, "sites": [["Ca", "4e", 0.1183, 0.172, 0.0881], ["Ca", "4e", 0.3647, 0.0789, 0.3871], ["Ca", "4e", 0.3729, 0.6954, 0.4005], ["Zr", "4e", 0.1227, 0.5641, 0.115], ["Si", "4e", 0.1676, 0.6233, 0.6835], ["Si", "4e", 0.4018, 0.1352, 0.8088], ["O", "4e", 0.0856, 0.0045, 0.2533], ["O", "4e", 0.0947, 0.1109, 0.5108], ["O", "4e", 0.1066, 0.7363, 0.2433], ["O", "4e", 0.1419, 0.6188, 0.5311], ["O", "4e", 0.3062, 0.5001, 0.2631], ["O", "4e", 0.3421, 0.6082, 0.0156], ["O", "4e", 0.3559, 0.2351, 0.2245], ["O", "4e", 0.3794, 0.168, 0.9581], ["O", "4e", 0.3834, 0.6062, 0.7265]], "relaxed_in": "r²SCANh", "starting_structure": "a measured one from the Crystallography Open Database", "before_relaxation": {"space_group": "P2_1/c", "cell": {"a": 7.36, "b": 10.177, "c": 10.451, "beta": 90.87}, "sites": [["Ca", "4e", 0.1198, 0.1744, 0.0884], ["Ca", "4e", 0.3699, 0.0807, 0.3845], ["Ca", "4e", 0.3753, 0.693, 0.4006], ["Zr", "4e", 0.1245, 0.5629, 0.1148], ["Si", "4e", 0.166, 0.624, 0.6811], ["Si", "4e", 0.4, 0.135, 0.8074], ["O", "4e", 0.0825, 0.0033, 0.2541], ["O", "4e", 0.0976, 0.1113, 0.5056], ["O", "4e", 0.1069, 0.7366, 0.2432], ["O", "4e", 0.1391, 0.6206, 0.531], ["O", "4e", 0.3119, 0.501, 0.2603], ["O", "4e", 0.3404, 0.609, 0.0117], ["O", "4e", 0.3557, 0.2356, 0.2253], ["O", "4e", 0.3791, 0.1636, 0.9566], ["O", "4e", 0.3824, 0.6058, 0.7243]]}}, "measured": ["Measured at an unlisted temperature: a = 7.360 Å, b = 10.177 Å, c = 10.451 Å and β = 90.87° (Journal of Solid State Chemistry, 1995; COD 9012205). The relaxed volume is 0.5% smaller. In the measured cell, the relaxed fractional coordinates put every atom within 0.06 Å of its measured place."], "notes_on_the_results": {"notes": ["Relaxed Ca₃ZrSi₂O₉: space group P2_1/c, 60 atoms in the primitive cell, 12.98 Å³ per atom, 3.51 g/cm³", "Neighbours: Ca1 has 7 O (6 at 2.32 to 2.52 and 1 at 3.02 Å). Ca2 has 8 O (7 at 2.32 to 2.68 and 1 at 3.02 Å) and 1 Si at 3.03 Å. Ca3 has 7 O at 2.33 to 2.71 Å. Zr has 6 O at 1.99 to 2.21 Å [ZrO₆ octahedron, uneven bonds, angles 78 to 104°]. Si1 and Si2 have 4 O at 1.59 to 1.66 Å [SiO₄ tetrahedron, angles 99 to 117°]. O1 and O3 have 1 Si at 1.61 to 1.62 Å, 1 Zr at 2.16 to 2.21 Å (Si–O–Zr 117 to 142°) and 2 Ca at 2.44 to 2.57 Å. O2 has 2 Zr at 2.09 and 2.10 Å (101° apart) and 2 Ca at 2.35 and 2.41 Å. O4 has 1 Si at 1.59 Å and 3 Ca (2 at 2.33 and 1 at 3.02 Å). O5 has 1 Si at 1.61 Å, 1 Zr at 2.13 Å (Si–O–Zr 138°) and 2 Ca at 2.49 and 3.02 Å. O6 has 1 Zr at 1.99 Å and 3 Ca (1 at 2.33, 1 at 2.34 and 1 at 2.39 Å). O7 has 1 Si at 1.62 Å and 3 Ca (2 at 2.32 and 1 at 2.44 Å). O8 has 1 Si at 1.60 Å and 3 Ca (1 at 2.34, 1 at 2.37 and 1 at 2.68 Å). O9 has 2 Si at 1.65 and 1.66 Å (147° apart) and 2 Ca at 2.52 and 2.71 Å. The shortest Si–Si distance is 3.17 Å, Zr–Zr 3.25 Å, Zr–Si 3.27 Å, Ca–Zr 3.33 Å and Ca–Ca 3.45 Å.", "Formation energy: −3.424 eV per atom, from fcc Ca (space group Fm-3m), ω-Zr (space group P6/mmm; r²SCANh puts this form 13 meV per atom lower than hcp Zr), Si (space group Fd-3m) and O₂ molecules.", "Magnetism: no moments.", "r²SCAN had relaxed the crystal to 13.04 Å³ per atom.", "Band gap (r²SCANh): 6.14 eV, indirect, from a point near k = (0.5, 0.26, 0) to Γ. The least direct gap is 6.25 eV, at a point near k = (0.5, 0.33, 0). On this structure r²SCAN's gap is 5.25 eV, and its least direct gap is 5.32 eV. Here k is in the reciprocal axes of the conventional cell."]}, "run_times": {"this_calculation": ["The learned potential PET-MAD, first guess at the structure, which DFT may not use (60 atoms): 19 s on 4 vCPUs (AMD EPYC).", "r²SCAN single point, 3 runs (60 atoms): from 29 s (12 k-points, spin-polarised) to 1.8 min (54 k-points) on 16 vCPUs, summing to 3.0 min.", "r²SCAN single point (60 atoms, 6 k-points): 13 s on 4 vCPUs (AMD EPYC).", "r²SCAN relaxation (60 atoms, 12 k-points, 6 steps): 25 s on 16 vCPUs (AMD EPYC).", "r²SCANh relaxation (60 atoms, 6 k-points, 5 steps): 90 s on 16 vCPUs (AMD EPYC).", "r²SCAN single point with band energies, 2 runs (60 atoms, 12 k-points): 26 s (bands at 15 k-points) and 61 s (bands at 60 k-points) on 16 vCPUs (Intel Xeon).", "r²SCANh single point with band energies (60 atoms, 12 k-points, bands at 3 k-points): 39 s on 32 vCPUs (AMD EPYC).", "Together these used 2.1 vCPU-hours."]}}